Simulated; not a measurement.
{"formula": "LaSbS2Br2", "space_group": "P2_1/c", "property": "refractive index and optical absorption", "method": {"name": "r²SCAN+rVV10 by independent particles, moved to HSE06's gap, without excitons, local fields, phonons or spin–orbit coupling", "program": "dft", "known_error": "In our tests on 54 crystals with direct gaps over 1.2 eV, it missed the refractive index measured below the gap by 3% on average, while Abbe numbers were about a quarter too high, and absorption near the edge was often only half the measured."}, "notes": ["Local fields would lower the index and the absorption most for light polarised perpendicular to its layers. In our tests on four layered semiconductors, that index less the one within the layers was 0.2 to 0.6 too high, so a large birefringence may be half the real one, and a small one many times too small or of the wrong sign. If p, d or f levels of Sb form a band edge, spin–orbit coupling mixes them, which can brighten a weak or forbidden transition, though not one that parity forbids. r²SCAN+rVV10 misplaces the f levels of La, so the transitions from or to them are unreliable.", "The onsets share the error of HSE06's gap. In our tests on 150 semiconductors to which it gave 1 to 4 eV, HSE06 missed the measured gap by 0.3 eV on average, and was up to about 1 eV too narrow in ionic ones.", "Coordinates of k are in the reciprocal axes of the conventional cell.", "The remaining notes are on the crystal's structure and ground state.", "The gap in r²SCAN+rVV10 is typically 20 to 30% too narrow, by our tests."], "caution": "Some of these results are doubtful; see the notes after them.", "structure": {"cell": {"a": 8.796, "b": 9.226, "c": 17.235, "beta": 104.43}, "sites": [["La", "4e", 0.1125, 0.1307, 0.2354], ["La", "4e", 0.3775, 0.6239, 0.256], ["Sb", "4e", 0.2277, 0.6584, 0.9462], ["Sb", "4e", 0.2328, 0.0464, 0.9569], ["S", "4e", 0.0287, 0.6498, 0.4492], ["S", "4e", 0.1613, 0.6699, 0.8017], ["S", "4e", 0.1644, 0.0703, 0.8121], ["S", "4e", 0.4262, 0.6481, 0.4483], ["Br", "4e", 0.0532, 0.617, 0.1261], ["Br", "4e", 0.3375, 0.5668, 0.6573], ["Br", "4e", 0.3419, 0.1801, 0.6647], ["Br", "4e", 0.4223, 0.1208, 0.3685]], "relaxed_in": "r²SCAN+rVV10", "starting_structure": "a measured one from the Crystallography Open Database"}, "values": {"refractive_index_at_long_wavelengths": 2.4, "electronic_permittivity": 5.74, "refractive_index_at_589_nm": 2.55, "refractive_index_at_589_nm_by_polarisation": {"along b": 2.52, "at 5° from c": 2.53, "nearly perpendicular to the bc plane": 2.59}, "birefringence_at_long_wavelengths": 0.054, "birefringence_at_589_nm": 0.072, "abbe_number": 12, "onset_of_direct_absorption_at_1_per_μm_eV": 3.09, "onset_above_band_gap_eV": 0.1, "onset_of_direct_absorption_at_10_per_μm_eV": 3.51, "direct_absorption_at_589_nm_per_μm": 0, "efficiency_of_an_ideal_solar_cell_0.5_μm_thick_by_direct_absorption_percent": 3.6}, "ground_state": {"method": "r²SCAN+rVV10", "program": "dft", "energy_above_hull_meV_per_atom": 0, "magnetic_order": "none"}, "notes_on_the_results": {"notes": ["Every transition is moved up by 0.55 eV, which makes the least direct gap 3.04 eV, as in HSE06. The band gap in HSE06 is 2.99 eV, and without phonons nothing is absorbed between the two.", "The transition across r²SCAN+rVV10's least direct gap, at a point near k = (0.39, 0, −0.61), is forbidden or nearly so: its Kane energy 2|p|²/m is under 0.01 eV. The first transition at that point whose mean Kane energy is 1 eV or more lies 0.75 eV higher.", "The polarisations' onsets lie close together: their spread, from where one reaches 1 per μm to where all do, is 0.08 eV.", "Up to 10 eV, the mean ε₂, smoothed by 0.1 eV, has a peak of 8.1 at 5.3 eV.", "Sunlight (AM1.5G) offers 1.9 mA/cm² above the band gap of 2.99 eV, of which a film 500 nm thick on a mirror, with no reflection at its front, absorbs 1.5. With only the radiative loss of a perfect absorber with that gap, a film's efficiency would be 3.6%.", "Spin–orbit coupling, which is left out, narrows the least direct gap by 0.07 eV, and may move the onsets by as much."]}, "run_times": {"this_property": ["HSE06 single point with band energies (48 atoms, 4 k-points, bands at 9 k-points): 2.8 min on 32 vCPUs (Intel Xeon).", "r²SCAN+rVV10 single point with independent-particle optics, 2 runs (48 atoms, 18 k-points): 53 s (1 k-point for the optics, 183 empty bands) and 23 min (335 empty bands, k·p interpolation between the k-points) on 16 vCPUs (AMD EPYC).", "Together these used 7.8 vCPU-hours."]}}